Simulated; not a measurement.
{"film": "amorphous HfAl₂O₅", "guest": "Tl", "charge": "+1", "method": "Plane-wave PAW DFT in our DFT code, at Γ, in fixed periodic cells with one added atom of the guest. Many starts were proposed by a learned potential, and r²SCAN found every structure here, with a cutoff of 330 eV, coarse grids and a held total spin. Energies are single points at those structures, with a free spin and the program's search for lower electronic states, in r²SCAN, r²SCAN+rVV10 and PBEsol at 570 eV, and in HSE06 and DD-PBE0 at 510 eV. (The cutoffs are smooth, and the program's warnings quote their upper ends, 10% higher.) Another method may prefer another site, spin or path than r²SCAN's. DD-PBE0 is PBE0 with 1/ε∞ of exact exchange, here 0.3. A full shell with a wide gap was tested for a magnetic state only in r²SCAN. There is no spin–orbit coupling, and no thermal or zero-point term. A cell's highest filled and lowest empty Kohn–Sham levels are given where they lie at the guest, shifted for its images, which can put them outside the gap.", "cells": "The film is modelled by 6 periodic cells, with no surface, which were chosen from 8 for a low energy and a wide gap. First the learned potential PET-MAD-S 1.6 quenched them from the melt at a median rate of about 70 K/ps, with springs to keep hot anions from pairing. r²SCAN, in an earlier build of our DFT code, then aged each by keeping whichever of over 100 local disturbances lowered it, and r²SCAN+rVV10 relaxed it to zero stress. This record uses 2 of them.", "check_against_measurements": "This film and charge haven't been checked. In the method's main check, which it missed, singly charged ions' barriers in SiO₂ and As₂Se₃ were about a quarter too low. Six looser comparisons were from 56% too low to 31% too high, and four disputed or doubtful measurements were missed by factors of 2 to 9.", "known_errors": "Cells' barriers scatter by a median 21% of their mean. A missed chain leaves a barrier too high, and a missed site too low. Searched twice as hard from another seed, 11 barriers under 2.8 eV moved by a mean of 7% (37% at worst). Higher ones are usually too high: 11 moved by a mean of 12% (39% at worst), mostly downwards. The RPA, at r²SCAN's structures, differed from 113 full shells' barriers by a mean of 4%, and VASP's r²SCAN from 14 barriers by 1%. In cells four times as large, 9 barriers at charge +1 moved by a mean of 1.4%, and 3 other saddles weren't found again. Real films have rarer and deeper traps, and other defects, than a few small cells do.", "film_alone": {"atoms_in_a_cell": {"Al": 28, "Hf": 14, "O": 70}, "density_g_per_cm3": 5.83, "r²SCAN_permittivity_at_Γ_as_a_median_of_three_cells": {"static": 13.56, "optical": 3.38}, "gap_at_Γ_eV": {"r²SCAN": 4.77, "r²SCAN+rVV10": 4.72, "PBEsol": 4.12, "HSE06": 5.89, "DD-PBE0": 7.15}}, "definitions": "A cell's barrier is the highest top on the lowest chain of hops found that takes the guest from its lowest site to a site at least 10 Å away, and counts from the lowest site. The search, in r²SCAN, pulled the guest from the low sites in many directions, ran elastic bands between some of them, converged the saddles that mattered, and relaxed to both sides of each. The other methods were run only at the first site and r²SCAN's one or two highest tops, so they can miss their own highest. It's that atom's own barrier, with no field and no other defect. The charge is the whole cell's, and the barrier has no correction for its images. The film's strain energy is that of its atoms as they stand, with the guest taken away, over the untouched film. Its lasting change compares the last site with the first, each emptied and relaxed. Two of the film's atoms count as bonded up to 0.33 Å over their covalent radii's sum, unless both are Si, Ge, B or P and they share two or more N, O or C neighbours. A bond is listed as broken or made only if their distance also changes by over 0.5 Å, and a metal's contacts with metals, Si or Ge aren't listed.", "this_charge's_mean_energy_over_the_stablest_at_mid-gap_eV": {"r²SCAN": 0.0, "HSE06": 0.0}, "methods_spread_percent_of_r²SCAN's": 19, "methods_agree_on_the_cells'_order": true, "rates": {"about": "log₁₀ of the rate a second of such a move, from each method's mean barrier, with an assumed prefactor of 10¹³ a second, no field, and the film and the charge unchanged. An error of 0.2 eV is 1.5 powers of ten at 400 °C.", "100 °C": {"r²SCAN": -34.0, "r²SCAN+rVV10": -33.6, "PBEsol": -28.3, "HSE06": -35.9, "DD-PBE0": -37.1, "r²SCAN's_slowest_and_fastest_cells": [-45.5, -22.4]}, "400 °C": {"r²SCAN": -13.1, "r²SCAN+rVV10": -12.8, "PBEsol": -9.9, "HSE06": -14.1, "DD-PBE0": -14.8, "r²SCAN's_slowest_and_fastest_cells": [-19.4, -6.6]}}, "by_cell": {"cell 1": {"search": "12 paths that a learned potential proposed, 571 pulls and 19 bands met 210 sites and 82 converged saddles, in 25,628 force calls, of which the last 9,496 gained little or nothing.", "r²SCAN": {"lowest_site": {"film's_bonds_changed": {"broken": {"Al–O": 15, "Hf–O": 8}, "made": {"Al–O": 11, "Hf–O": 7}}, "neighbours_Å": "O 2.61, O 2.65", "guest's_Bader_charge_e": 0.77, "cell's_moment_μB": 0, "highest_filled_level": {"over_the_film's_valence_edge_eV": 0.2, "share_on_the_guest": 0.29}, "film's_strain_energy_eV": 1.25}, "highest_top": {"distance_from_the_lowest_site_Å": 4.1, "film's_bonds_changed_since_then": {"broken": {"Al–O": 6, "Hf–O": 2}, "made": {"Al–O": 8}}, "neighbours_Å": "O 2.29, O 2.38, O 2.41, O 2.45, O 2.52, Al 2.61, Hf 2.94", "guest's_Bader_charge_e": 0.61, "cell's_moment_μB": 0, "highest_filled_level": {"over_the_film's_valence_edge_eV": 1.42, "share_on_the_guest": 0.29}, "film's_strain_energy_eV": 2.43, "atoms_within_3.6_Å_of_the_guest_xyz": "O -2.16 0.55 0.51; O 0.23 1.81 1.53; O 1.89 -0.79 1.26; O 0.48 -1.95 -1.40; O -0.61 2.22 -1.02; Al 1.86 -1.82 -0.22; Al -2.14 1.36 -1.17; Al -1.57 1.73 1.75; Hf 0.09 -0.38 -2.91; Al 1.86 1.17 1.98; Al 0.82 2.86 -0.07; O -2.02 -0.10 -2.29; O 2.49 2.02 0.45; O -1.77 -1.76 2.10; Al -3.04 -1.04 0.99; O 1.85 0.41 -2.86; Al -0.55 -3.36 -1.13"}, "hops": [{"top_eV": 1.62, "neighbours_at_the_top_Å": "O 2.40, O 2.53, O 2.69, Al 2.88", "next_site_eV": 0.27, "guest_moves_Å": 1.4, "film's_largest_move_Å": 2.3, "lesser_sites_passed": 3}, {"top_eV": 4.33, "neighbours_at_the_top_Å": "O 2.29, O 2.38, O 2.41, O 2.45, O 2.52, Al 2.61, Hf 2.94", "next_site_eV": 0.92, "neighbours_there_Å": "O 2.43, O 2.43, O 2.48, Hf 2.97, Hf 3.01", "guest_moves_Å": 7.5, "film's_largest_move_Å": 1.3, "lesser_sites_passed": 3}, {"top_eV": 1.95, "neighbours_at_the_top_Å": "O 2.35, O 2.37, O 2.64, O 2.71, Hf 2.90", "next_site_eV": 0.65, "guest_moves_Å": 3.3, "film's_largest_move_Å": 1.3}, {"top_eV": 0.99, "neighbours_at_the_top_Å": "O 2.39, O 2.46, O 2.46", "next_site_eV": 0.27, "guest_moves_Å": 2.8, "film's_largest_move_Å": 0.7, "lesser_sites_passed": 1}], "film's_bonds_changed_at_the_end": {"broken": {"Al–O": 6, "Hf–O": 1}, "made": {"Al–O": 7, "Hf–O": 2}}, "lasting_change_in_the_film_eV": -1.52}}}, "doubts": ["Some of these results are doubtful; see the notes after them."], "notes_on_the_results": {"doubts": ["In cell 2 the guest leaves the film damaged, so a lower way probably exists, which may be a collective one."]}, "run_times": ["further relaxations at one charge, in r²SCAN at the searches' cutoff, in our DFT code, 2 runs (113 atoms): 63 to 66 s each on one H100.", "a stretch of the search for hops, in r²SCAN at the searches' cutoff, in our DFT code, 8 runs (113 atoms): 333 to 1,663 s each on one H100.", "searches for saddles and their ends with a learned potential, and not DFT, 6 runs (113 atoms): 210 to 754 s each on one shared H100.", "saddles from proposed paths, in r²SCAN at the searches' cutoff, in our DFT code, 3 runs (113 atoms): 39 to 232 s each on one H100.", "bands that could complete a lower chain, in r²SCAN at the searches' cutoff, in our DFT code (113 atoms): 22 s on one H100.", "single points in r²SCAN, with the search for lower states, in our DFT code, 9 runs (112 to 113 atoms): 154 to 693 s each on 8 vCPUs (AMD EPYC 9755).", "single points in r²SCAN, then r²SCAN+rVV10, then PBEsol, with the search for lower states, in our DFT code, 5 runs (113 atoms): 141 to 219 s each on 8 vCPUs (AMD EPYC 9755).", "single points in HSE06, then DD-PBE0, with the search for lower states, in our DFT code, 5 runs (113 atoms): 17 to 29 s each on one H100.", "relaxations of the film with the guest taken out, in r²SCAN at the searches' cutoff, in our DFT code, 3 runs (112 atoms): 175 to 539 s each on 4 vCPUs (AMD EPYC 9755)."]}